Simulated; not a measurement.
{"formula": "Y2SnBi", "space_group": "Cmcm", "property": "electric field gradients and quadrupole couplings", "method": {"name": "r²SCAN+rVV10", "program": "dft", "known_error": "In our tests on 74 crystals, 83 quadrupole couplings of various elements lay typically 10% from the measured ones, and within 25% four times in five, though small ones can be far off."}, "notes": ["The gradients are for atoms at rest. Vzz is the tensor's principal value of largest size. A coupling is the size of eQVzz/h, for the isotope's tabulated quadrupole moment Q (Stone, IAEA, INDC(NDS)-0833, 2021, and for Bi arXiv:2503.19488). A site's number counts its element's sites in the structure's order. The gradients are calculated with harder PAW data than usual, which can change the gradients at elements other than Bi by about a tenth.", "Spin–orbit coupling is left out, which can move the gradients at and beside Sn and Bi. In our tests it moved some heavy elements' by next to nothing, and Bi's in Bi₂Se₃ by over half."], "caution": "Some of these results are doubtful; see the notes after them.", "values": {"sites": {"Y1": {"Vzz_1e21_V_per_m2": -0.81, "asymmetry": 0.39}, "Y2": {"Vzz_1e21_V_per_m2": 1.61, "asymmetry": 0.18}, "Sn": {"Vzz_1e21_V_per_m2": -16.3, "asymmetry": 0.53}, "Bi": {"Vzz_1e21_V_per_m2": -6.22, "asymmetry": 0.31, "Vzz_axis": "along b (towards a neighbouring Y)", "isotope": "209Bi", "quadrupole_coupling_size_MHz": 63.5, "highest_NQR_line_MHz": 10.5}}}, "structure": {"cell": {"a": 4.489, "b": 23.953, "c": 4.349}, "sites": [["Y", "4c", 0, 0.0613, 0.25], ["Y", "4c", 0, 0.319, 0.25], ["Sn", "4c", 0, 0.4537, 0.25], ["Bi", "4c", 0, 0.1885, 0.25]], "relaxed_in": "r²SCAN+rVV10", "starting_structure": "a calculated one from the Alexandria database"}, "ground_state": {"method": "r²SCAN+rVV10", "program": "dft", "energy_above_hull_meV_per_atom": 23, "magnetic_order": "none"}, "notes_on_the_results": {"notes": ["By Löwdin's projections, Bi's p orbital along the axis of Vzz holds 1.32 electrons, and the two across it 1.31 each on average. These counts move charge from anions to cations, so they compare only between sites with like neighbours, and to about 0.03 electron. In our tests an imbalance of under 0.2 electron followed the gradient poorly.", "At Y1, Y2 and Sn, a coarser mesh of k-points may change the gradient by up to a quarter, or by 0.04 × 10²¹ V/m² where it is small."]}, "run_times": {"this_property": ["r²SCAN+rVV10 single point with electric field gradients, 2 runs (8 atoms, 800 eV cutoff): 41 s (800 k-points) and 69 s (1,728 k-points) on 16 vCPUs (AMD EPYC).", "r²SCAN+rVV10 single point (8 atoms, 480 k-points): 14 s on 16 vCPUs (AMD EPYC).", "Together these used 33 vCPU-minutes."]}}